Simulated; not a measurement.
{"formula": "Rb3Cu2F7", "space_group": "I4/mmm", "property": "magnetic ground state among collinear orders", "method": {"name": "r²SCAN+U (U = 3 eV on Cu)", "program": "dft", "known_error": "It can choose the wrong order, or give one to a crystal that really has none, and on three antiferromagnets of divalent Cu in our tests, r²SCAN with a U made the strongest coupling 1.3 to 1.9 times the measured one. Its competing phases and elements may have used any of our builds. Put on one zero, their energies agreed within 0.13 meV per atom in nine of ten, but about one magnetic run in fifty ended in another state."}, "notes": ["The moments are spins alone, and a site's is that within a sphere whose radius is about 0.4 of its atom's shortest bond.", "A label such as F2 counts that element's sites, in the structure's order.", "In our tests on five chlorides and bromides, the gap in r²SCAN with a U was up to 1.5 eV too narrow. We have tested no fluoride, whose gap may be several eV too narrow."], "caution": "Some of these results are doubtful; see the notes after them.", "values": {"magnetic_order": "antiferromagnetic", "kind_of_order_is_decided_in_this_method": true, "net_moment_μB_per_formula_unit": 0.0, "site_moments_μB": {"Cu": [0.8, -0.8], "F2": [0.06, -0.06]}, "list_of_orders": [{"order": "the ground state's order (spins opposed in all of the Cu–Cu pairs at 3.91 Å, all at 4.21 Å and half at 7.24 Å)", "energy_meV_per_magnetic_atom": -21}, {"order": "spins opposed in all of the Cu–Cu pairs at 3.91 Å, half at 4.21 Å and half at 7.24 Å", "energy_meV_per_magnetic_atom": -21}, {"order": "spins opposed in all of the Cu–Cu pairs at 3.91 Å, none at 4.21 Å and none at 7.24 Å", "energy_meV_per_magnetic_atom": -18.4}, {"order": "spins opposed in all of the Cu–Cu pairs at 3.91 Å, none at 4.21 Å and all at 7.24 Å", "energy_meV_per_magnetic_atom": -18.4}, {"order": "parallel spins", "energy_meV_per_magnetic_atom": 0}]}, "structure": {"cell": {"a": 4.211, "c": 21.021}, "sites": [["Rb", "2a", 0, 0, 0], ["Rb", "4e", 0, 0, 0.1819], ["Cu", "4e", 0, 0, 0.4071], ["F", "2b", 0, 0, 0.5], ["F", "4e", 0, 0, 0.317], ["F", "8g", 0, 0.5, 0.0929]], "relaxed_in": "r²SCAN+U (U = 3 eV on Cu)", "starting_structure": "a calculated one from the Alexandria database"}, "ground_state": {"method": "r²SCAN+U", "program": "dft", "energy_above_hull_meV_per_atom": 24}, "notes_on_the_results": {"notes": ["By their coarse meshes of k-points, the list's energies can be several meV off.", "Spins are opposed in all of the Cu–Cu pairs at 3.91 Å and in all at 4.21 Å. The pairs that F bridges at over 140° are Cu–F–Cu at 3.91 Å (180°) and 4.21 Å (180°), all opposed.", "This is the lowest state found from nine collinear starts. The list's distances and energies, per Cu, are from rougher runs with fewer k-points, on the structure relaxed from parallel spins. With the full k-points, and relaxed only where that promised a gain, this state lies 21 meV per Cu below parallel spins. Relaxing this order promised next to no gain, so its structure is the one to which the parallel start relaxed. In rougher runs, whose k-points may differ, another magnetic order lies only 2.8 meV per Cu above the one that is given, and has a gap in r²SCAN+U that is about 0.5 eV narrower. The list leaves out further states, from −3.7 up.", "The electrons with a U may settle in several states, and this is the lowest that a search found in this cell."]}}